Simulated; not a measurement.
{"material": "AlN with Er on 41.7% of the cation sites, stress-free", "series": ["AlN with 20 X on cation sites, in a cell of 48 formula units, stress-free: the element X changes", "AlN with n Er on cation sites, in a cell of 48 formula units, stress-free: the number n changes"], "method": "Plane-wave PAW DFT in our DFT code, with static nuclei, in a neutral periodic cell of 48 formula units, Al28Er20N48. Structures were searched with the learned potential PET-MAD, which also proposed the steps, and relaxed on r²SCAN+rVV10's forces at the k-point (¼, ¼, ¼). Values in r²SCAN, PBEsol and LDA are each relaxed again in that functional, on its own lattice, and HSE06's are single points on the r²SCAN+rVV10 structures. Energies, gaps and charges are taken on four k-points that include Γ, after a search for lower electronic states, which also tries spin in the main method, and in the others if the gap is narrow. A gap is between the last filled and the first empty level there, a defect's included. The smooth cutoff is centred at 570 eV, or 510 eV in HSE06. The cell's size and c/a are free, and it keeps its hexagonal or cubic shape. The cations are in one fixed quasi-random arrangement. The 4f shell of Er is held in the core. Coordinations are Hoppe's effective ones, with their weighted bond lengths. The layered structure is the wurtzite's own cell, relaxed with each column's mean buckling held at zero, so it needn't be a minimum. Rock salt and zinc blende have a quasi-random arrangement of their own. Two cells' levels are lined up by the mean electrostatic potential at their N atoms. There is no vibrational, surface or interface energy.", "known_errors": ["The checks against measurements give mean differences, for r²SCAN+rVV10 unless another method is named. Our marks were set beforehand. A value's is in brackets, and changes between compositions or stresses have to be within 50% of their size, with 80% going the right way.", "The lattice constant a, against AlScN and GaScN films: 0.8% off on 13 values (mark 1%); the changes are 31% off; 9 of 9 go the right way. This met our marks.", "The ratio c/a, against AlScN, AlBN, GaScN and ZnMgO films: 0.9% off on 20 values (mark 1.5%); the changes are 33% off; 12 of 12 go the right way. This met our marks.", "The HSE06 gap, against AlScN, AlBN, AlYN and ZnMgO films: 12% off on 13 values (mark 10%); the changes are 39% off; 7 of 8 go the right way. This missed our marks.", "The dopant's share past which rock salt is lower than wurtzite, against where it first appears in films: 33% off on 4 values (mark 25%). This missed our marks. It's 49% against 35 to 40% in AlScN, 37% against 58% in ZnMgO, and 19% against 30% in AlCrN.", "Other dopants weren't checked, nor the effects of vacancies or strain.", "VASP's r²SCAN+rVV10 differs by 1% on 7 energies (of 339 meV per formula unit on average).", "In undoped crystals, on 33 energies (of 350 meV per formula unit on average), the differences from the RPA are 3% for r²SCAN+rVV10, 5% for r²SCAN, 9% for PBEsol, 6% for LDA and 4% for HSE06.", "A doped cell's stress-free phases are searched twice, the second time harder. So a lower form may remain.", "Another quasi-random arrangement of the dopants changed 36 energies between phases by 5% on average, and 27 meV per formula unit at most."], "doubts": ["Some of these results are doubtful; see the notes after them."], "energy_over_the_wurtzite_phase_meV_per_formula_unit": {"layered hexagonal (held flat)": {"r²SCAN+rVV10": 154.8, "r²SCAN": 161.9, "PBEsol": 122.3, "LDA": 121.4, "HSE06": 153.2, "methods_agree_on_the_sign": "yes"}, "rock salt": {"r²SCAN+rVV10": 223.2, "PBEsol": 166.4, "LDA": 156.9, "HSE06": 241.6, "methods_agree_on_the_sign": "yes among these, but there is no value in r²SCAN"}, "zinc blende": {"r²SCAN+rVV10": 100.6, "r²SCAN": 99.7, "PBEsol": 98.0, "LDA": 100.4, "HSE06": 104.3, "methods_agree_on_the_sign": "yes"}}, "lowest_of_these": {"r²SCAN+rVV10": "wurtzite", "r²SCAN": "wurtzite", "PBEsol": "wurtzite", "LDA": "wurtzite", "HSE06": "wurtzite"}, "changes": {"from": "AlN, stress-free", "the layered hexagonal (held flat) phase's energy over the wurtzite phase's, in meV per formula unit": {"r²SCAN+rVV10": -62.6, "r²SCAN": -65.5, "PBEsol": -62.4, "LDA": -59.8, "HSE06": -62.7, "methods_agree_on_the_sign": "yes"}, "the rock salt phase's energy over the wurtzite phase's, in meV per formula unit": {"r²SCAN+rVV10": -77.7, "PBEsol": -42.3, "LDA": -37.1, "HSE06": -48.8, "methods_agree_on_the_sign": "yes among these, but there is no value in r²SCAN"}, "the zinc blende phase's energy over the wurtzite phase's, in meV per formula unit": {"r²SCAN+rVV10": 52.7, "r²SCAN": 51.4, "PBEsol": 53.5, "LDA": 55.3, "HSE06": 52.0, "methods_agree_on_the_sign": "yes"}, "the wurtzite phase's gap, in eV": {"r²SCAN+rVV10": -1.84, "r²SCAN": -1.83, "PBEsol": -1.57, "LDA": -1.74, "HSE06": -1.9, "methods_agree_on_the_sign": "yes"}, "the wurtzite phase's last filled and first empty levels, in eV": {"HSE06": [0.32, -1.57]}}, "phases": {"wurtzite": {"search": "PET-MAD relaxed 51 starts, of which 51 kept this phase, and r²SCAN+rVV10 refined 2.", "r²SCAN+rVV10": {"a_A": 3.395, "c_A": 5.189, "c_over_a": 1.528, "mean_u": 0.3952, "least_and_most_buckling_of_a_column_A": [0.27, 0.76], "volume_per_cation_site_A3": 25.9, "by_element": {"Al": {"coordination": 3.9, "bond_A": 1.926, "bader_charge_e": 2.48}, "Er": {"coordination": 4.0, "bond_A": 2.212, "bader_charge_e": 1.89}, "N": {"coordination": 3.4, "bond_A": 1.992, "bader_charge_e": -2.23}}}, "r²SCAN": {"a_A": 3.4, "c_A": 5.209}, "PBEsol": {"a_A": 3.4, "c_A": 5.174}, "LDA": {"a_A": 3.372, "c_A": 5.124}, "gap_eV": {"r²SCAN+rVV10": 3.05, "r²SCAN": 3.07, "PBEsol": 2.54, "LDA": 2.68, "HSE06": 3.73}}, "layered hexagonal (held flat)": {"r²SCAN+rVV10": {"a_A": 3.573, "c_A": 4.575, "c_over_a": 1.28, "mean_u": 0.5, "least_and_most_buckling_of_a_column_A": [0.0, 0.0], "volume_per_cation_site_A3": 25.29, "by_element": {"Al": {"coordination": 4.0, "bond_A": 1.97, "bader_charge_e": 2.48}, "Er": {"coordination": 4.7, "bond_A": 2.245, "bader_charge_e": 1.9}, "N": {"coordination": 3.8, "bond_A": 2.044, "bader_charge_e": -2.24}}}, "r²SCAN": {"a_A": 3.579, "c_A": 4.591}, "PBEsol": {"a_A": 3.58, "c_A": 4.547}, "LDA": {"a_A": 3.552, "c_A": 4.502}, "gap_eV": {"r²SCAN+rVV10": 1.7, "r²SCAN": 1.74, "PBEsol": 1.33, "LDA": 1.25, "HSE06": 2.38}, "last_filled_and_first_empty_levels'_shifts_from_the_wurtzite_phase_eV": {"HSE06": [0.92, -0.44]}}, "rock salt": {"search": "PET-MAD relaxed 67 starts, of which 65 kept this phase, and r²SCAN+rVV10 refined 6.", "r²SCAN+rVV10": {"a_A": 4.497, "volume_per_cation_site_A3": 22.74, "by_element": {"Al": {"coordination": 4.5, "bond_A": 2.011, "bader_charge_e": 2.48}, "Er": {"coordination": 5.6, "bond_A": 2.327, "bader_charge_e": 1.92}, "N": {"coordination": 4.3, "bond_A": 2.095, "bader_charge_e": -2.25}}}, "PBEsol": {"a_A": 4.482}, "LDA": {"a_A": 4.441}, "gap_eV": {"r²SCAN+rVV10": 1.76, "PBEsol": 1.3, "LDA": 1.2, "HSE06": 2.46}, "last_filled_and_first_empty_levels'_shifts_from_the_wurtzite_phase_eV": {"HSE06": [0.69, -0.59]}}, "zinc blende": {"search": "PET-MAD relaxed 51 starts, of which 51 kept this phase, and r²SCAN+rVV10 refined 2.", "r²SCAN+rVV10": {"a_A": 4.701, "volume_per_cation_site_A3": 25.97, "by_element": {"Al": {"coordination": 4.0, "bond_A": 1.926, "bader_charge_e": 2.47}, "Er": {"coordination": 4.0, "bond_A": 2.213, "bader_charge_e": 1.87}, "N": {"coordination": 3.4, "bond_A": 1.99, "bader_charge_e": -2.22}}}, "r²SCAN": {"a_A": 4.711}, "PBEsol": {"a_A": 4.702}, "LDA": {"a_A": 4.661}, "gap_eV": {"r²SCAN+rVV10": 2.71, "r²SCAN": 2.75, "PBEsol": 2.25, "LDA": 2.33, "HSE06": 3.43}, "last_filled_and_first_empty_levels'_shifts_from_the_wurtzite_phase_eV": {"HSE06": [0.02, -0.28]}}}, "r²SCAN+rVV10_structure_of_the_wurtzite_phase": {"cell_A": [[10.186, 0.0, 0.0], [0.0, 11.761, 0.0], [0.0, 0.0, 10.378]], "fractional_positions": {"Al": "0.9995 0.0071 0.9883; 0.1653 0.2384 0.9927; 0.9903 0.0108 0.5086; 0.1429 0.2553 0.5110; 0.9928 0.1688 0.7528; 0.1528 0.4086 0.7531; 0.9918 0.6706 0.2672; 0.1507 0.9227 0.2584; 0.9867 0.4936 0.5188; 0.9902 0.6698 0.7436; 0.1561 0.9210 0.7500; 0.3344 0.1746 0.2634; 0.5063 0.4077 0.2671; 0.5176 0.2490 0.5046; 0.5033 0.7520 0.9991; 0.5200 0.9231 0.2559; 0.5088 0.9092 0.7514; 0.8349 0.2508 0.9854; 0.6822 0.0018 0.5113; 0.8360 0.2504 0.5206; 0.6787 0.1634 0.7440; 0.8304 0.4151 0.7483; 0.6603 0.4933 0.9958; 0.8423 0.9094 0.2598; 0.6857 0.4987 0.5118; 0.8329 0.7423 0.5087; 0.6757 0.6662 0.7572; 0.8439 0.9190 0.7396", "Er": "0.0048 0.1542 0.2443; 0.1565 0.4082 0.2443; 0.9889 0.4947 0.9790; 0.1459 0.7648 0.0090; 0.1456 0.7630 0.4912; 0.3352 0.9971 0.0069; 0.5048 0.2519 0.0010; 0.3372 0.0063 0.4764; 0.3266 0.1606 0.7296; 0.5104 0.4169 0.7312; 0.3333 0.4952 0.0010; 0.3356 0.6765 0.2460; 0.3262 0.4873 0.4905; 0.5218 0.7562 0.5024; 0.3267 0.6777 0.7495; 0.6808 0.9978 0.9843; 0.6749 0.1612 0.2587; 0.8308 0.4186 0.2561; 0.8305 0.7567 0.9919; 0.6705 0.6627 0.2382", "N": "0.9973 0.9784 0.1739; 0.1861 0.2309 0.1770; 0.9881 0.1695 0.4606; 0.1295 0.4072 0.4543; 0.0001 0.0084 0.6904; 0.1379 0.2562 0.6917; 0.9986 0.1677 0.9420; 0.1624 0.3911 0.9393; 0.9961 0.5270 0.1899; 0.1454 0.7632 0.2343; 0.9768 0.6489 0.4531; 0.1370 0.9459 0.4329; 0.9946 0.4993 0.7080; 0.1374 0.7643 0.7066; 0.9945 0.6676 0.9206; 0.1516 0.9368 0.9300; 0.3405 0.0042 0.2323; 0.4894 0.2515 0.2192; 0.3277 0.1987 0.4566; 0.5328 0.4083 0.4582; 0.3355 0.9684 0.6969; 0.5220 0.2337 0.6867; 0.3232 0.1703 0.9377; 0.5108 0.4236 0.9367; 0.3491 0.4874 0.2313; 0.5072 0.7764 0.1862; 0.3339 0.6739 0.4643; 0.5350 0.9336 0.4355; 0.3079 0.4910 0.7089; 0.5268 0.7518 0.7096; 0.3374 0.6817 0.9739; 0.5068 0.8997 0.9310; 0.6847 0.9822 0.1991; 0.8405 0.2517 0.1683; 0.6813 0.1644 0.4704; 0.8340 0.4081 0.4729; 0.6753 0.9969 0.6990; 0.8350 0.2505 0.7029; 0.6847 0.1735 0.9278; 0.8069 0.4062 0.9324; 0.6451 0.4820 0.1796; 0.8523 0.7577 0.2060; 0.6903 0.6504 0.4489; 0.8395 0.9149 0.4528; 0.6926 0.5147 0.6927; 0.8314 0.7531 0.6967; 0.6511 0.6537 0.9487; 0.8609 0.9266 0.9173"}}, "notes_on_the_results": {"doubts": ["In r²SCAN, the rock salt phase distorted past our own limit of 0.40 Å rms. It ended 0.45 Å rms from that lattice's sites."]}, "run_times": ["one phase's search with PET-MAD, and its r²SCAN+rVV10 relaxations in our DFT code, 3 runs (96 atoms): 181 to 279 s each on 4 vCPUs (AMD EPYC).", "one phase's search with PET-MAD, and its r²SCAN+rVV10 relaxations in our DFT code, 3 runs (96 atoms): 216 to 665 s each on 8 vCPUs (AMD EPYC).", "one route's r²SCAN+rVV10 relaxations and elastic bands in our DFT code, with starts and steps from PET-MAD (96 atoms): 1,079 s on 4 vCPUs (AMD EPYC).", "r²SCAN+rVV10 single points in our DFT code, with a search for lower electronic states and Bader charges (96 atoms): 339 s on 16 vCPUs (AMD EPYC).", "the phases, bands and saddle relaxed again in r²SCAN, in our DFT code, with steps from PET-MAD (96 atoms): 882 s on 8 vCPUs (AMD EPYC).", "r²SCAN single points in our DFT code, with a search for lower electronic states (96 atoms): 157 s on 16 vCPUs (AMD EPYC).", "the phases, bands and saddle relaxed again in PBEsol, in our DFT code, with steps from PET-MAD (96 atoms): 660 s on 8 vCPUs (AMD EPYC).", "PBEsol single points in our DFT code, with a search for lower electronic states (96 atoms): 133 s on 16 vCPUs (AMD EPYC).", "the phases, bands and saddle relaxed again in LDA, in our DFT code, with steps from PET-MAD (96 atoms): 542 s on 8 vCPUs (AMD EPYC).", "LDA single points in our DFT code, with a search for lower electronic states (96 atoms): 95 s on 16 vCPUs (AMD EPYC).", "HSE06 single points in our DFT code, with a search for lower electronic states (96 atoms): 35 s on one H200."]}